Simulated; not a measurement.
{"formula": "ThNBr", "space_group": "P4/nmm", "property": "point defect", "of": {"defect": "Mn on Th's site"}, "method": {"name": "HSE06 supercell at one k-point, with the atoms held where r²SCAN+rVV10 left them after a search in PBEsol, and corrected for its size", "program": "VASP 6.6.1, with our DFT code for the band gap and the permittivities, and pydefect 0.10.1 for the correction", "known_error": "Twelve levels of V to Ni in five semiconductors, none an oxide or halide, lay 0.2 eV too near the valence band on average and up to 0.75."}, "notes": ["Charges from +3 to −3 were calculated, in a supercell of 48 atoms whose images lie 11.2 Å apart. There, at one mean-value k-point, away from Γ, VASP relaxed 34 defect structures with PBEsol, and then, with r²SCAN+rVV10, the best at each charge that the defect held. A relaxation stops, often at its first step in the second functional, once it is predicted to gain under 4 meV more in the first or 8 meV in the second, and that gain is counted. One that runs out of steps may have up to 50 meV left. The size correction (after Kumagai and Oba) uses a static permittivity of 11 to 25 by axis.", "VASP then ran HSE06 on six of the defect's structures and on the perfect cell, with the atoms held. Those are the states that were stable in r²SCAN or might become so, with any other spin that lay lowest in PBEsol but that neither of the two could hold, and the hybrid hasn't tested any other charge. The valence-band top is the perfect cell's highest level, moved by r²SCAN's step from its k-point to the true top, and the gap of 3.6 eV is HSE06's by our DFT code. These values leave out spin–orbit coupling, which hardly changes the ground state's gap.", "Only the nearest neighbours are listed, so longer bonds may be left out.", "The remaining notes are on the crystal's structure and ground state.", "The gap in r²SCAN+rVV10 is typically 20 to 30% too narrow, by our tests."], "caution": "Some of these results are doubtful; see the notes after them.", "structure": {"origin_choice": 2, "cell": {"a": 4.093, "c": 7.585}, "sites": [["Th", "2c", 0.25, 0.25, 0.1514], ["N", "2a", 0.75, 0.25, 0], ["Br", "2c", 0.25, 0.25, 0.6334]], "relaxed_in": "r²SCAN+rVV10", "starting_structure": "a calculated one from the Materials Project"}, "values": {"host_band_gap_eV": 3.63, "stable_charges": [1, 0, -1, -2], "transition_levels": [{"charges": "+1/0", "above_valence_band_eV": 0.21, "below_conduction_band_eV": 3.42}, {"charges": "0/-1", "above_valence_band_eV": 0.25, "below_conduction_band_eV": 3.38}, {"charges": "-1/-2", "above_valence_band_eV": 2.54, "below_conduction_band_eV": 1.08}]}, "ground_state": {"method": "r²SCAN+rVV10", "program": "our DFT code", "energy_above_hull_meV_per_atom": 0, "magnetic_order": "none"}, "notes_on_the_results": {"notes": ["As the Fermi level rises through the gap, the defect's charge goes from +1 to 0, then −1, then −2. (+1/0) lies 0.21 eV above the valence-band top and 3.42 eV below the conduction-band bottom. (0/−1) lies 0.25 eV above the valence-band top and 3.38 eV below the conduction-band bottom. (−1/−2) lies 2.54 eV above the valence-band top and 1.08 eV below the conduction-band bottom.", "Counting from the valence-band top, the study from r²SCAN+rVV10's energies, in the same gap, has (+2/+1) at 0.25 eV; (+1/−1) at 0.57 eV; (−1/−2) at 2.84 eV. Not all of that study's levels are settled.", "At a charge of +1, with two unpaired electrons and 71% of the atoms' spin on one Mn, it has 4 N at 1.90 to 1.96 Å, where Th had 4 N at 2.35 Å and 4 Br at 3.32 Å (of which 4 Br are now 3.98 to 4.01 Å away), and lies 1.1 Å off the site. At a charge of 0, with five unpaired electrons and 81% of the atoms' spin on one Mn, it has 4 N at 2.00 Å, where Th had 4 N at 2.35 Å and 4 Br at 3.32 Å (of which 4 Br are now 3.92 Å away), and lies 1.0 Å off the site. At a charge of −1, with four unpaired electrons and 95% of the atoms' spin on one Mn, it has 4 N at 2.01 Å, where Th had 4 N at 2.35 Å and 4 Br at 3.32 Å (of which 4 Br are now 3.92 Å away), and lies 1.0 Å off the site. At a charge of −2, with five unpaired electrons and 95% of the atoms' spin on one Mn, it has 4 N at 2.15 Å, where Th had 4 N at 2.35 Å and 4 Br at 3.32 Å (of which 4 Br are now 3.74 Å away), and lies 0.7 Å off the site.", "At a charge of +2, HSE06 leaves a force of 1.0 eV/Å, net of any in the perfect cell, on an atom of a localised state that misses being stable by 0.11 eV, so that state might gain up to some tenths of an eV by relaxing.", "Where Mn has a partly filled d or f shell, its levels are less sure, since its structures and spins come from semilocal functionals, and a hybrid too can misplace such a shell. Much of the conduction-band bottom lies on Th, whose 5f levels r²SCAN+rVV10 misplaces, so the defect's levels are less sure than usual.", "The charge 0 is stable by only 0.02 eV, which is within this method's error, so it may not be stable at all. HSE06 often makes so wide a gap too narrow, by a few tenths of an eV or, in the widest, by over 2 eV, so levels may lie further from one edge or both than is given, and one just inside the true gap may be missed.", "The remaining notes are on the crystal's structure and ground state.", "The crystal's strongest bonds, judged by their lengths, formed layers before its relaxation, and now form a three-dimensional network."]}, "run_times": {"this_property": ["Our DFT code, r²SCAN single point, 2 runs (6 atoms): 5 s (64 k-points) and 7 s (294 k-points) on 4 vCPUs (AMD EPYC).", "Our DFT code, r²SCAN single point with band energies, 2 runs (6 atoms, 64 k-points): 6 s (bands at 10 k-points) and 8 s (bands at 67 k-points) on 4 vCPUs (AMD EPYC).", "Our DFT code, HSE06 single point with band energies (6 atoms, 64 k-points, bands at 1 k-point): 24 s on 16 vCPUs (AMD EPYC).", "Our DFT code, r²SCAN single point with band energies (6 atoms, 144 k-points, bands at 4 k-points): 8 s on 4 vCPUs (AMD EPYC).", "Our DFT code, r²SCAN DFPT Γ-point phonons, permittivity and Born charges with their ground state (6 atoms, 64 k-points, further k-points of its own for the field's response): 33 s on 4 vCPUs (AMD EPYC).", "pydefect, finite-size charge corrections, 42 runs: 1 to 4 s each on 4 vCPUs, summing to 92 s.", "Its runs, timed or not, include those on the perfect crystal, and the semilocal search for the defect's structures."]}}